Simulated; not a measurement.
{"formula": "ZnInGaO4", "space_group": "R3m", "property": "point defect", "of": {"defect": "As on In's site"}, "method": {"name": "r²SCAN supercell at one k-point, searched from several starting structures in PBEsol, corrected for its size, and set against HSE06's band edges, with the energies of the states that are stable or nearly so from a larger supercell of 175 atoms", "program": "VASP 6.6.1, with our DFT code for the band edges and the permittivity, and pydefect 0.10.1 for the correction", "known_error": "This sort of defect wasn't checked systematically, but donors' levels deeper than 0.1 eV were 0.4 eV from measured ones on average, and anion vacancies' 0.6 eV; formation energies were 0.5 eV off for Schottky and Frenkel pairs, nearly all in halides, and a like calculation of neutral oxygen vacancies was 0.8 eV off; those tests had no larger supercell."}, "notes": ["Charges from +2 to 0 were calculated, in a supercell of 63 atoms whose images lie 9.9 Å apart. There, at one mean-value k-point, away from Γ, VASP relaxed 13 defect structures with PBEsol, and then, with r²SCAN, the best at each charge that the defect held. A relaxation stops, often at its first step in the second functional, once it is predicted to gain under 4 meV more in the first or 8 meV in the second, and that gain is counted. One that runs out of steps may have up to 50 meV left. The size correction (after Kumagai and Oba) uses a static permittivity of 9.4 to 13.0 by axis.", "The remaining notes are on the crystal's structure and ground state.", "The gap of an oxide of Zn, Cd, In or tetravalent Sn in r²SCAN is often half the real one."], "caution": "Some of these results are doubtful; see the notes after them.", "values": {"host_band_gap_eV": 3.01, "stable_charges": null, "transition_levels": [{"charges": "+2/+1", "above_valence_band_eV": null, "below_conduction_band_eV": null}, {"charges": "+1/0", "above_valence_band_eV": null, "below_conduction_band_eV": null}], "formation_energy_with_fermi_level_at_valence_band_top_eV": {"+2": -3.11, "+1": null, "0": 1.79}, "formation_energy_with_fermi_level_in_mid_gap_eV": null, "growth_for_these_energies": {"favours_the_defect": "most", "chemical_potentials_from_elements_at_0_K_eV": {"As": 0.0, "In": -1.2}, "in_equilibrium_with": ["the phases into which the crystal would decompose, in its place", "solid In₂O₃ from the Materials Project", "solid ZnO from the Materials Project", "solid Zn₃As₂O₆ from the Materials Project"]}, "unpaired_electrons": {"+2": 0, "+1": 1, "0": 0}}, "structure": {"cell": {"a": 3.311, "c": 25.764}, "sites": [["Zn", "3a", 0, 0, 0], ["In", "3a", 0, 0, 0.2157], ["Ga", "3a", 0, 0, 0.4316], ["O", "3a", 0, 0, 0.0977], ["O", "3a", 0, 0, 0.3553], ["O", "3a", 0, 0, 0.5074], ["O", "3a", 0, 0, 0.9235]], "relaxed_in": "r²SCAN", "starting_structure": "a calculated one from the Materials Project"}, "ground_state": {"method": "r²SCAN", "program": "our DFT code", "energy_above_hull_meV_per_atom": 22, "magnetic_order": "none"}, "notes_on_the_results": {"notes": ["Aligned by the mean electrostatic potential, HSE06's valence-band top lies 0.96 eV below r²SCAN's, and its conduction-band bottom 0.29 eV above r²SCAN's, whose gap is 1.76 eV with the supercell's settings. Unless it is said below, a deep level stays put while those edges move, so its depth changes by that edge's shift.", "With r²SCAN, VASP also relaxed the states that are stable or nearly so in a larger supercell, of 175 atoms whose images lie 12.8 Å apart, and corrected them likewise. That changed their energies by −0.06 eV at +2, 0.00 eV at +1 with the electron trapped and +0.01 eV at 0. The results include those changes, while the structures, the relaxation that follows a capture and any other state's energy are the first cell's. Counting from the valence-band top, the first cell alone gave (+2/+1) at 2.27 eV; (+1/0) unsettled at 2.56 eV. Not all of that is settled.", "The charges' crossing (+2/0) lies 2.45 eV above the valence-band top.", "At a charge of +2, it has 6 O at 1.90 Å, where In had 6 O at 2.19 Å. At a charge of 0, it has 6 O at 2.09 to 2.24 Å, where In had 6 O at 2.19 Å. At a charge of +1 the defect has the localised electron. 25% of its orbital is on one As, with 55% in all on six O nearby. The As's 6 bonds to O, of 1.90 Å, lengthen by 0.13 Å.", "These energies put the crystal 22 meV per atom above its competing phases of other formulas, which is within the functional's error, so it is taken as level with them, which narrows the chemical potentials' range or fixes them.", "The following capture's numbers are only for information, and aren't settled, since the energy of one of its two charges isn't. At a charge of +1 the defect can capture a hole from the valence-band top, which frees 2.33 eV. The atoms then move, by 1.7 amu^½ Å in mass-weighted distance, and give 1.25 eV to phonons, so the emission peaks at 1.08 eV. Of that relaxation, 0.35 eV is the correction for the cell's size, mostly for the ions' polarisation beyond it. The motion and its forces are only those within the cell. By the forces that set off that motion, the phonons' mean energy is 57 meV, and so the Huang–Rhys factor is 22. That makes the band 0.63 eV wide at half its height in the cold, and 0.70 eV at 300 K. The two states' parabolas cross 0.23 eV up, which is the classical barrier to capture without light. Any error in HSE06's gap passes into these energies.", "No run was made at a negative charge, since the search stops where PBEsol shows no level of the defect's own for more electrons, so such a state isn't ruled out.", "At a charge of +1 the electron is loosely trapped. In our tests such ones came out up to 1.1 eV deeper than in HSE06, so that charge's energy and levels aren't settled. That charge may be the lowest in mid-gap, so the energy there isn't settled.", "These numbers aren't settled, and are only for information. The charges that came out stable are +2, +1 and 0. With the Fermi level at the valence-band top, the formation energy came out at −0.78 eV at a charge of +1. A localised carrier's energy is from an orbital of the distorted cell without it, and moves with its band edge from r²SCAN to HSE06. Counted from the valence-band top, the runs put the level (+2/+1) at 2.33 eV and the level (+1/0) at 2.57 eV. In mid-gap the formation energy came out at −0.10 eV.", "O₂ is taken as no richer than at 1000 K and 1 bar, and all else is at 0 K. With the Fermi level less than 1.56 eV above the valence-band top its energy is below zero, so it would form until it had pushed the Fermi level back.", "Only the nearest neighbours are listed, so longer bonds may be left out. HSE06 often makes so wide a gap too narrow, by a few tenths of an eV or, in the widest, by over 2 eV, so levels may lie further from one edge or both than is given, and one just inside the true gap may be missed. The edges' error also passes into the formation energies of charged states, and of those with a shallow or localised carrier.", "This defect has settled charges or levels only in DD-RSH-CAM, so no other functional confirms them.", "Across a series of dopants on In's site in this crystal, r²SCAN, HSE06 and DD-RSH-CAM only partly agree on the trend of the levels that all three give as values. Among 10 dopants, 23 pairs of those levels have the same charges and lie at least 5% of the gap apart in some functional, and all three put 18 of these pairs in the same order. That leaves out any level that one of them doesn't settle, on which they may agree less. On whether a dopant can turn positive, negative, both or neither anywhere in the gap, they agree for 10 of the 11 whose stable charges all three give."]}, "run_times": {"this_property": ["Our DFT code, r²SCAN single point (7 atoms, 121 k-points): 4 s on 4 vCPUs (AMD EPYC).", "Our DFT code, HSE06 single point with band energies (7 atoms, 121 k-points, bands at 3 k-points): 31 s on 16 vCPUs (AMD EPYC).", "Our DFT code, r²SCAN single point with band energies (7 atoms, 432 k-points, bands at 4 k-points): 5 s on 4 vCPUs (AMD EPYC).", "Our DFT code, r²SCAN DFPT Γ-point phonons, permittivity and Born charges with their ground state (7 atoms, 256 k-points, further k-points of its own for the field's response): 15 s on 16 vCPUs (AMD EPYC).", "pydefect, finite-size charge corrections, 13 runs: 2 to 6 s each on 4 vCPUs, summing to 31 s.", "Its runs, timed or not, include those on the perfect crystal, and any on an element, but not those behind its hull of competing phases."]}}